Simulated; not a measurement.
{"series": "A molecule breaks one of a surface atom's bonds (the etchant: HBr; the proton's relay: none; the surface: amorphous SiO₂ with 4.1 OH per nm²; the site: 1; the atom's end groups at first: F; the kind of bond: one to the solid; the earlier steps' gas: HF)", "what_changes": "the number of earlier steps on that atom", "about": "These values are gathered from the members' own records, and the series may have further members that aren't given here. A pair of members is compared in the methods that have both. The methods disagree on it if two put it in opposite orders, each by more than any stated margin, and it's otherwise too close to tell if one is within that margin. Signs are counted likewise. A percentage is null where the mean size is within the margin. Agreement between methods doesn't show that they're right.", "quantities": [{"quantity": "the barrier from the lowest earlier minimum on the surface to the saddle, in eV", "methods_and_checks": ["Plane-wave PAW DFT on slabs in VASP 6.6.1, with no zero-point terms. A learned potential proposed the structures, r²SCAN+rVV10 converged them, and any other method is a single point on those. Where 17 saddles from the same search were set against experiments, mostly for small molecules on silicon and metals, r²SCAN+rVV10's energy from the gas was off by 0.38 eV on average (70% of their mean size), and too low in 16. Against seven measured activation energies of eliminations from silanes, halodisilanes and germanes in the gas, r²SCAN+rVV10 with zero-point terms was off by 0.18 eV on average (8%), and missed our mark on the changes between like reactions (0.28 eV off, or about 100% of their mean size). On those molecules ωB97M-V (7%) and CCSD(T) (5%) met our marks. The highest step of one atom's removal didn't predict the measured activation energies of eight whole etches of Si and SiO₂, and missed our mark. Three of those, all by halogens or their atoms, had a stage for which no path to a stable product was found, and the other five were off by 0.8 eV on average (about 80%). These checks, and any counts of repeated searches, are from calculations in our DFT code, another code. The quickest 26 of 28 steps that were searched afresh in both codes had the same sort of outcome, though in one a search found only a part of the path. Their r²SCAN+rVV10 barriers and other energies differed by a mean 0.018 eV (under 2%), and by at most 0.05 eV but for two reaction energies (0.13 and 0.28 eV), whose searches probably found different products. The other 2 weren't compared. RPBE has no dispersion term, so can put a state that dispersion binds, as it does a large adsorbed molecule, far too high. The methods' agreement is therefore also counted without it. A value “on a cluster” is a hybrid's on the slab, corrected to the named method on a cluster that is cut from it, and so isn't independent of that hybrid's."], "members": [{"member": "0, (*O)₃SiF, bond to *O (a back bond)", "note": "Its own record lists a doubt. It counts from a form of the surface 0.25 eV below the prepared one.", "r²SCAN+rVV10": 1.28, "CCSD(T) on a cluster": 1.49, "HSE06-D3(BJ)": 1.31, "rev-vdW-DF2": 1.18, "RPBE": 1.12, "ωB97M-V on a cluster": 1.33}, {"member": "1, (*O)₂SiF₂, bond to *O (a back bond)", "note": "Its own record lists a doubt.", "r²SCAN+rVV10": 1.26, "CCSD(T) on a cluster": 1.57, "HSE06-D3(BJ)": 1.37, "rev-vdW-DF2": 1.24, "RPBE": 1.34, "ωB97M-V on a cluster": 1.45}, {"member": "2, (*O)SiF₃, bond to *O (a back bond)", "note": "Its own record lists a doubt.", "r²SCAN+rVV10": 1.24, "CCSD(T) on a cluster": 1.46, "HSE06-D3(BJ)": 1.26, "rev-vdW-DF2": 1.18, "RPBE": 1.22, "ωB97M-V on a cluster": 1.34}], "agreement": {"margin": 0.03, "all methods but CCSD(T) on a cluster and RPBE and ωB97M-V on a cluster": {"on_each_member's_sign": {"agree": 3, "disagree": 0}, "on_each_pair's_order": {"agree": 0, "disagree": 0, "too_close_to_tell": 3}}, "all methods": {"on_each_member's_sign": {"agree": 3, "disagree": 0}, "on_each_pair's_order": {"agree": 0, "disagree": 1, "too_close_to_tell": 2}}, "HSE06-D3(BJ) against r²SCAN+rVV10": {"on_each_member's_sign": {"agree": 3, "disagree": 0}, "on_each_pair's_order": {"agree": 1, "disagree": 0, "too_close_to_tell": 2}, "mean_difference": 0.0533, "mean_absolute_difference_as_percent_of_the_mean_size": 4.2, "mean_absolute_difference_in_changes_between_members_as_percent_of_their_mean_size": null}, "rev-vdW-DF2 against r²SCAN+rVV10": {"on_each_member's_sign": {"agree": 3, "disagree": 0}, "on_each_pair's_order": {"agree": 0, "disagree": 0, "too_close_to_tell": 3}, "mean_difference": -0.06, "mean_absolute_difference_as_percent_of_the_mean_size": 4.8, "mean_absolute_difference_in_changes_between_members_as_percent_of_their_mean_size": null}, "CCSD(T) on a cluster against r²SCAN+rVV10": {"on_each_member's_sign": {"agree": 3, "disagree": 0}, "on_each_pair's_order": {"agree": 0, "disagree": 0, "too_close_to_tell": 3}, "mean_difference": 0.247, "mean_absolute_difference_as_percent_of_the_mean_size": 19.6, "mean_absolute_difference_in_changes_between_members_as_percent_of_their_mean_size": null}, "RPBE against r²SCAN+rVV10": {"on_each_member's_sign": {"agree": 3, "disagree": 0}, "on_each_pair's_order": {"agree": 0, "disagree": 1, "too_close_to_tell": 2}, "mean_difference": -0.0333, "mean_absolute_difference_as_percent_of_the_mean_size": 6.9, "mean_absolute_difference_in_changes_between_members_as_percent_of_their_mean_size": null}, "ωB97M-V on a cluster against r²SCAN+rVV10": {"on_each_member's_sign": {"agree": 3, "disagree": 0}, "on_each_pair's_order": {"agree": 0, "disagree": 0, "too_close_to_tell": 3}, "mean_difference": 0.113, "mean_absolute_difference_as_percent_of_the_mean_size": 9.0, "mean_absolute_difference_in_changes_between_members_as_percent_of_their_mean_size": null}}}, {"quantity": "the largest rise on the whole way from the reactants to the products, any desorption included, in eV", "methods_and_checks": ["Plane-wave PAW DFT on slabs in VASP 6.6.1, with no zero-point terms. A learned potential proposed the structures, r²SCAN+rVV10 converged them, and any other method is a single point on those. Where 17 saddles from the same search were set against experiments, mostly for small molecules on silicon and metals, r²SCAN+rVV10's energy from the gas was off by 0.38 eV on average (70% of their mean size), and too low in 16. Against seven measured activation energies of eliminations from silanes, halodisilanes and germanes in the gas, r²SCAN+rVV10 with zero-point terms was off by 0.18 eV on average (8%), and missed our mark on the changes between like reactions (0.28 eV off, or about 100% of their mean size). On those molecules ωB97M-V (7%) and CCSD(T) (5%) met our marks. The highest step of one atom's removal didn't predict the measured activation energies of eight whole etches of Si and SiO₂, and missed our mark. Three of those, all by halogens or their atoms, had a stage for which no path to a stable product was found, and the other five were off by 0.8 eV on average (about 80%). These checks, and any counts of repeated searches, are from calculations in our DFT code, another code. The quickest 26 of 28 steps that were searched afresh in both codes had the same sort of outcome, though in one a search found only a part of the path. Their r²SCAN+rVV10 barriers and other energies differed by a mean 0.018 eV (under 2%), and by at most 0.05 eV but for two reaction energies (0.13 and 0.28 eV), whose searches probably found different products. The other 2 weren't compared. RPBE has no dispersion term, so can put a state that dispersion binds, as it does a large adsorbed molecule, far too high. The methods' agreement is therefore also counted without it. A value “on a cluster” is a hybrid's on the slab, corrected to the named method on a cluster that is cut from it, and so isn't independent of that hybrid's."], "members": [{"member": "0, (*O)₃SiF, bond to *O (a back bond)", "note": "Its own record lists a doubt. It counts from a form of the surface 0.25 eV below the prepared one.", "r²SCAN+rVV10": 1.28, "CCSD(T) on a cluster": 1.49, "HSE06-D3(BJ)": 1.31, "rev-vdW-DF2": 1.18, "RPBE": 1.34, "ωB97M-V on a cluster": 1.33}, {"member": "1, (*O)₂SiF₂, bond to *O (a back bond)", "note": "Its own record lists a doubt.", "r²SCAN+rVV10": 1.26, "CCSD(T) on a cluster": 1.57, "HSE06-D3(BJ)": 1.37, "rev-vdW-DF2": 1.24, "RPBE": 1.34, "ωB97M-V on a cluster": 1.45}, {"member": "2, (*O)SiF₃, bond to *O (a back bond)", "note": "Its own record lists a doubt.", "r²SCAN+rVV10": 1.24, "CCSD(T) on a cluster": 1.46, "HSE06-D3(BJ)": 1.26, "rev-vdW-DF2": 1.18, "RPBE": 1.22, "ωB97M-V on a cluster": 1.34}], "agreement": {"margin": 0.03, "all methods but CCSD(T) on a cluster and RPBE and ωB97M-V on a cluster": {"on_each_member's_sign": {"agree": 3, "disagree": 0}, "on_each_pair's_order": {"agree": 0, "disagree": 0, "too_close_to_tell": 3}}, "all methods": {"on_each_member's_sign": {"agree": 3, "disagree": 0}, "on_each_pair's_order": {"agree": 0, "disagree": 0, "too_close_to_tell": 3}}, "HSE06-D3(BJ) against r²SCAN+rVV10": {"on_each_member's_sign": {"agree": 3, "disagree": 0}, "on_each_pair's_order": {"agree": 1, "disagree": 0, "too_close_to_tell": 2}, "mean_difference": 0.0533, "mean_absolute_difference_as_percent_of_the_mean_size": 4.2, "mean_absolute_difference_in_changes_between_members_as_percent_of_their_mean_size": null}, "rev-vdW-DF2 against r²SCAN+rVV10": {"on_each_member's_sign": {"agree": 3, "disagree": 0}, "on_each_pair's_order": {"agree": 0, "disagree": 0, "too_close_to_tell": 3}, "mean_difference": -0.06, "mean_absolute_difference_as_percent_of_the_mean_size": 4.8, "mean_absolute_difference_in_changes_between_members_as_percent_of_their_mean_size": null}, "CCSD(T) on a cluster against r²SCAN+rVV10": {"on_each_member's_sign": {"agree": 3, "disagree": 0}, "on_each_pair's_order": {"agree": 0, "disagree": 0, "too_close_to_tell": 3}, "mean_difference": 0.247, "mean_absolute_difference_as_percent_of_the_mean_size": 19.6, "mean_absolute_difference_in_changes_between_members_as_percent_of_their_mean_size": null}, "RPBE against r²SCAN+rVV10": {"on_each_member's_sign": {"agree": 3, "disagree": 0}, "on_each_pair's_order": {"agree": 1, "disagree": 0, "too_close_to_tell": 2}, "mean_difference": 0.04, "mean_absolute_difference_as_percent_of_the_mean_size": 4.2, "mean_absolute_difference_in_changes_between_members_as_percent_of_their_mean_size": null}, "ωB97M-V on a cluster against r²SCAN+rVV10": {"on_each_member's_sign": {"agree": 3, "disagree": 0}, "on_each_pair's_order": {"agree": 0, "disagree": 0, "too_close_to_tell": 3}, "mean_difference": 0.113, "mean_absolute_difference_as_percent_of_the_mean_size": 9.0, "mean_absolute_difference_in_changes_between_members_as_percent_of_their_mean_size": null}}}, {"quantity": "the saddle's energy from the gas, in eV", "methods_and_checks": ["Plane-wave PAW DFT on slabs in VASP 6.6.1, with no zero-point terms. A learned potential proposed the structures, r²SCAN+rVV10 converged them, and any other method is a single point on those. Where 17 saddles from the same search were set against experiments, mostly for small molecules on silicon and metals, r²SCAN+rVV10's energy from the gas was off by 0.38 eV on average (70% of their mean size), and too low in 16. Against seven measured activation energies of eliminations from silanes, halodisilanes and germanes in the gas, r²SCAN+rVV10 with zero-point terms was off by 0.18 eV on average (8%), and missed our mark on the changes between like reactions (0.28 eV off, or about 100% of their mean size). On those molecules ωB97M-V (7%) and CCSD(T) (5%) met our marks. The highest step of one atom's removal didn't predict the measured activation energies of eight whole etches of Si and SiO₂, and missed our mark. Three of those, all by halogens or their atoms, had a stage for which no path to a stable product was found, and the other five were off by 0.8 eV on average (about 80%). These checks, and any counts of repeated searches, are from calculations in our DFT code, another code. The quickest 26 of 28 steps that were searched afresh in both codes had the same sort of outcome, though in one a search found only a part of the path. Their r²SCAN+rVV10 barriers and other energies differed by a mean 0.018 eV (under 2%), and by at most 0.05 eV but for two reaction energies (0.13 and 0.28 eV), whose searches probably found different products. The other 2 weren't compared. RPBE has no dispersion term, so can put a state that dispersion binds, as it does a large adsorbed molecule, far too high. The methods' agreement is therefore also counted without it. A value “on a cluster” is a hybrid's on the slab, corrected to the named method on a cluster that is cut from it, and so isn't independent of that hybrid's."], "members": [{"member": "0, (*O)₃SiF, bond to *O (a back bond)", "note": "Its own record lists a doubt. It counts from a form of the surface 0.25 eV below the prepared one.", "r²SCAN+rVV10": 0.99, "CCSD(T) on a cluster": 1.17, "HSE06-D3(BJ)": 0.97, "rev-vdW-DF2": 0.91, "RPBE": 1.34, "ωB97M-V on a cluster": 1.01}, {"member": "1, (*O)₂SiF₂, bond to *O (a back bond)", "note": "Its own record lists a doubt.", "r²SCAN+rVV10": 0.86, "CCSD(T) on a cluster": 1.12, "HSE06-D3(BJ)": 0.9, "rev-vdW-DF2": 0.84, "RPBE": 1.34, "ωB97M-V on a cluster": 1.0}, {"member": "2, (*O)SiF₃, bond to *O (a back bond)", "note": "Its own record lists a doubt.", "r²SCAN+rVV10": 0.85, "CCSD(T) on a cluster": 1.07, "HSE06-D3(BJ)": 0.85, "rev-vdW-DF2": 0.82, "RPBE": 1.22, "ωB97M-V on a cluster": 0.94}], "agreement": {"margin": 0.03, "all methods but CCSD(T) on a cluster and RPBE and ωB97M-V on a cluster": {"on_each_member's_sign": {"agree": 3, "disagree": 0}, "on_each_pair's_order": {"agree": 2, "disagree": 0, "too_close_to_tell": 1}}, "all methods": {"on_each_member's_sign": {"agree": 3, "disagree": 0}, "on_each_pair's_order": {"agree": 1, "disagree": 0, "too_close_to_tell": 2}}, "HSE06-D3(BJ) against r²SCAN+rVV10": {"on_each_member's_sign": {"agree": 3, "disagree": 0}, "on_each_pair's_order": {"agree": 2, "disagree": 0, "too_close_to_tell": 1}, "mean_difference": 0.00667, "mean_absolute_difference_as_percent_of_the_mean_size": 2.2, "mean_absolute_difference_in_changes_between_members_as_percent_of_their_mean_size": 42.9}, "rev-vdW-DF2 against r²SCAN+rVV10": {"on_each_member's_sign": {"agree": 3, "disagree": 0}, "on_each_pair's_order": {"agree": 2, "disagree": 0, "too_close_to_tell": 1}, "mean_difference": -0.0433, "mean_absolute_difference_as_percent_of_the_mean_size": 4.8, "mean_absolute_difference_in_changes_between_members_as_percent_of_their_mean_size": 42.9}, "CCSD(T) on a cluster against r²SCAN+rVV10": {"on_each_member's_sign": {"agree": 3, "disagree": 0}, "on_each_pair's_order": {"agree": 2, "disagree": 0, "too_close_to_tell": 1}, "mean_difference": 0.22, "mean_absolute_difference_as_percent_of_the_mean_size": 24.4, "mean_absolute_difference_in_changes_between_members_as_percent_of_their_mean_size": 57.1}, "RPBE against r²SCAN+rVV10": {"on_each_member's_sign": {"agree": 3, "disagree": 0}, "on_each_pair's_order": {"agree": 1, "disagree": 0, "too_close_to_tell": 2}, "mean_difference": 0.4, "mean_absolute_difference_as_percent_of_the_mean_size": 44.4, "mean_absolute_difference_in_changes_between_members_as_percent_of_their_mean_size": 92.9}, "ωB97M-V on a cluster against r²SCAN+rVV10": {"on_each_member's_sign": {"agree": 3, "disagree": 0}, "on_each_pair's_order": {"agree": 1, "disagree": 0, "too_close_to_tell": 2}, "mean_difference": 0.0833, "mean_absolute_difference_as_percent_of_the_mean_size": 9.3, "mean_absolute_difference_in_changes_between_members_as_percent_of_their_mean_size": 85.7}}}, {"quantity": "the adsorption energy, in eV", "methods_and_checks": ["Plane-wave PAW DFT on slabs in VASP 6.6.1, with no zero-point terms. A learned potential proposed the structures, r²SCAN+rVV10 converged them, and any other method is a single point on those. Where 17 saddles from the same search were set against experiments, mostly for small molecules on silicon and metals, r²SCAN+rVV10's energy from the gas was off by 0.38 eV on average (70% of their mean size), and too low in 16. Against seven measured activation energies of eliminations from silanes, halodisilanes and germanes in the gas, r²SCAN+rVV10 with zero-point terms was off by 0.18 eV on average (8%), and missed our mark on the changes between like reactions (0.28 eV off, or about 100% of their mean size). On those molecules ωB97M-V (7%) and CCSD(T) (5%) met our marks. The highest step of one atom's removal didn't predict the measured activation energies of eight whole etches of Si and SiO₂, and missed our mark. Three of those, all by halogens or their atoms, had a stage for which no path to a stable product was found, and the other five were off by 0.8 eV on average (about 80%). These checks, and any counts of repeated searches, are from calculations in our DFT code, another code. The quickest 26 of 28 steps that were searched afresh in both codes had the same sort of outcome, though in one a search found only a part of the path. Their r²SCAN+rVV10 barriers and other energies differed by a mean 0.018 eV (under 2%), and by at most 0.05 eV but for two reaction energies (0.13 and 0.28 eV), whose searches probably found different products. The other 2 weren't compared. RPBE has no dispersion term, so can put a state that dispersion binds, as it does a large adsorbed molecule, far too high. The methods' agreement is therefore also counted without it. A value “on a cluster” is a hybrid's on the slab, corrected to the named method on a cluster that is cut from it, and so isn't independent of that hybrid's."], "members": [{"member": "0, (*O)₃SiF, bond to *O (a back bond)", "note": "Its own record lists a doubt. It counts from a form of the surface 0.25 eV below the prepared one.", "r²SCAN+rVV10": -0.29, "CCSD(T) on a cluster": -0.32, "HSE06-D3(BJ)": -0.35, "rev-vdW-DF2": -0.28, "RPBE": 0.21, "ωB97M-V on a cluster": -0.32}, {"member": "1, (*O)₂SiF₂, bond to *O (a back bond)", "note": "Its own record lists a doubt.", "r²SCAN+rVV10": -0.4, "CCSD(T) on a cluster": -0.45, "HSE06-D3(BJ)": -0.47, "rev-vdW-DF2": -0.4, "RPBE": 0.0, "ωB97M-V on a cluster": -0.45}, {"member": "2, (*O)SiF₃, bond to *O (a back bond)", "note": "Its own record lists a doubt.", "r²SCAN+rVV10": -0.39, "CCSD(T) on a cluster": -0.39, "HSE06-D3(BJ)": -0.41, "rev-vdW-DF2": -0.36, "RPBE": 0.01, "ωB97M-V on a cluster": -0.4}], "agreement": {"margin": 0.03, "all methods but CCSD(T) on a cluster and RPBE and ωB97M-V on a cluster": {"on_each_member's_sign": {"agree": 3, "disagree": 0}, "on_each_pair's_order": {"agree": 2, "disagree": 0, "too_close_to_tell": 1}}, "all methods": {"on_each_member's_sign": {"agree": 0, "disagree": 1, "too_close_to_tell": 2}, "on_each_pair's_order": {"agree": 2, "disagree": 0, "too_close_to_tell": 1}}, "HSE06-D3(BJ) against r²SCAN+rVV10": {"on_each_member's_sign": {"agree": 3, "disagree": 0}, "on_each_pair's_order": {"agree": 2, "disagree": 0, "too_close_to_tell": 1}, "mean_difference": -0.05, "mean_absolute_difference_as_percent_of_the_mean_size": 13.9, "mean_absolute_difference_in_changes_between_members_as_percent_of_their_mean_size": 45.5}, "rev-vdW-DF2 against r²SCAN+rVV10": {"on_each_member's_sign": {"agree": 3, "disagree": 0}, "on_each_pair's_order": {"agree": 2, "disagree": 0, "too_close_to_tell": 1}, "mean_difference": 0.0133, "mean_absolute_difference_as_percent_of_the_mean_size": 3.7, "mean_absolute_difference_in_changes_between_members_as_percent_of_their_mean_size": 27.3}, "CCSD(T) on a cluster against r²SCAN+rVV10": {"on_each_member's_sign": {"agree": 3, "disagree": 0}, "on_each_pair's_order": {"agree": 2, "disagree": 0, "too_close_to_tell": 1}, "mean_difference": -0.0267, "mean_absolute_difference_as_percent_of_the_mean_size": 7.4, "mean_absolute_difference_in_changes_between_members_as_percent_of_their_mean_size": 45.5}, "RPBE against r²SCAN+rVV10": {"on_each_member's_sign": {"agree": 0, "disagree": 1, "too_close_to_tell": 2}, "on_each_pair's_order": {"agree": 2, "disagree": 0, "too_close_to_tell": 1}, "mean_difference": 0.433, "mean_absolute_difference_as_percent_of_the_mean_size": 120.4, "mean_absolute_difference_in_changes_between_members_as_percent_of_their_mean_size": 90.9}, "ωB97M-V on a cluster against r²SCAN+rVV10": {"on_each_member's_sign": {"agree": 3, "disagree": 0}, "on_each_pair's_order": {"agree": 2, "disagree": 0, "too_close_to_tell": 1}, "mean_difference": -0.03, "mean_absolute_difference_as_percent_of_the_mean_size": 8.3, "mean_absolute_difference_in_changes_between_members_as_percent_of_their_mean_size": 36.4}}}, {"quantity": "the reaction energy, in eV", "methods_and_checks": ["Plane-wave PAW DFT on slabs in VASP 6.6.1, with no zero-point terms. A learned potential proposed the structures, r²SCAN+rVV10 converged them, and any other method is a single point on those. Where 17 saddles from the same search were set against experiments, mostly for small molecules on silicon and metals, r²SCAN+rVV10's energy from the gas was off by 0.38 eV on average (70% of their mean size), and too low in 16. Against seven measured activation energies of eliminations from silanes, halodisilanes and germanes in the gas, r²SCAN+rVV10 with zero-point terms was off by 0.18 eV on average (8%), and missed our mark on the changes between like reactions (0.28 eV off, or about 100% of their mean size). On those molecules ωB97M-V (7%) and CCSD(T) (5%) met our marks. The highest step of one atom's removal didn't predict the measured activation energies of eight whole etches of Si and SiO₂, and missed our mark. Three of those, all by halogens or their atoms, had a stage for which no path to a stable product was found, and the other five were off by 0.8 eV on average (about 80%). These checks, and any counts of repeated searches, are from calculations in our DFT code, another code. The quickest 26 of 28 steps that were searched afresh in both codes had the same sort of outcome, though in one a search found only a part of the path. Their r²SCAN+rVV10 barriers and other energies differed by a mean 0.018 eV (under 2%), and by at most 0.05 eV but for two reaction energies (0.13 and 0.28 eV), whose searches probably found different products. The other 2 weren't compared. RPBE has no dispersion term, so can put a state that dispersion binds, as it does a large adsorbed molecule, far too high. The methods' agreement is therefore also counted without it. A value “on a cluster” is a hybrid's on the slab, corrected to the named method on a cluster that is cut from it, and so isn't independent of that hybrid's."], "members": [{"member": "0, (*O)₃SiF, bond to *O (a back bond)", "note": "Its own record lists a doubt. It counts from a form of the surface 0.25 eV below the prepared one. It's to the lowest product found. The path's own is -0.62 eV in r²SCAN+rVV10. ", "r²SCAN+rVV10": -0.76, "HSE06-D3(BJ)": -0.81, "rev-vdW-DF2": -0.76, "RPBE": -0.77}, {"member": "1, (*O)₂SiF₂, bond to *O (a back bond)", "note": "Its own record lists a doubt. It's to the lowest product found. The path's own is +0.05 eV in r²SCAN+rVV10.", "r²SCAN+rVV10": -0.05, "HSE06-D3(BJ)": -0.06, "rev-vdW-DF2": -0.07, "RPBE": 0.08}, {"member": "2, (*O)SiF₃, bond to *O (a back bond)", "note": "Its own record lists a doubt. It's to the lowest product found. The path's own is +0.61 eV in r²SCAN+rVV10.", "r²SCAN+rVV10": 0.44, "HSE06-D3(BJ)": 0.39, "rev-vdW-DF2": 0.32, "RPBE": 0.04}], "agreement": {"margin": 0.03, "all methods but RPBE": {"on_each_member's_sign": {"agree": 3, "disagree": 0}, "on_each_pair's_order": {"agree": 3, "disagree": 0}}, "all methods": {"on_each_member's_sign": {"agree": 2, "disagree": 1}, "on_each_pair's_order": {"agree": 2, "disagree": 1}}, "HSE06-D3(BJ) against r²SCAN+rVV10": {"on_each_member's_sign": {"agree": 3, "disagree": 0}, "on_each_pair's_order": {"agree": 3, "disagree": 0}, "mean_difference": -0.0367, "mean_absolute_difference_as_percent_of_the_mean_size": 8.8, "mean_absolute_difference_in_changes_between_members_as_percent_of_their_mean_size": 3.3}, "rev-vdW-DF2 against r²SCAN+rVV10": {"on_each_member's_sign": {"agree": 3, "disagree": 0}, "on_each_pair's_order": {"agree": 3, "disagree": 0}, "mean_difference": -0.0467, "mean_absolute_difference_as_percent_of_the_mean_size": 11.2, "mean_absolute_difference_in_changes_between_members_as_percent_of_their_mean_size": 10.0}, "RPBE against r²SCAN+rVV10": {"on_each_member's_sign": {"agree": 2, "disagree": 1}, "on_each_pair's_order": {"agree": 2, "disagree": 1}, "mean_difference": -0.0933, "mean_absolute_difference_as_percent_of_the_mean_size": 43.2, "mean_absolute_difference_in_changes_between_members_as_percent_of_their_mean_size": 44.2}}}]}